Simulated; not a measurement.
{"step": "CH3CH(CH3)NH* → CH3CH(CH3)N* + H*", "face": "NiAl(100)", "about": "Part of a network of reactions for the thermal atomic layer deposition of NiAl on itself. The slab was cut from the crystal at rev-vdW-DF2's lattice (a = 2.881 Å), and is 8.6 Å thick, with its lowest 57% of atoms held and Al outermost. In rev-vdW-DF2 its surface energy is 26% above that of the lowest face that was tried, (110), at chemical potentials midway between those of the film's equilibria with its two neighbouring solids. In rev-vdW-DF2's tests of this slab with Cl, CO and an adatom, a finer k-mesh than the energies' moved an energy of adsorption by up to 0.02 eV (1.4%), a wider cell (where the site was the same) by 0.007 eV (0.4%), and more held layers by 0.03 eV (1.9%), where the percentages are of those energies' mean size.", "method": "Plane-wave PAW DFT in our DFT code. rev-vdW-DF2 made the structures and vibrations, from starts that learned potentials proposed, and r²SCAN+rVV10, optB88-vdW and RPBE are single points on those structures. optB88-vdW is close kin to rev-vdW-DF2, so their agreement shows little, and RPBE has no dispersion, so it binds large fragments too weakly. A star marks what is adsorbed. Each fragment is alone in its cell on a clean face, where a film that grows is crowded and rough. Energies are electronic, with no zero-point energy unless they say so. The slab is Al48Ni36, with its lowest 48 atoms held, in a cell of 1.00 nm² by 27.5 Å, with a dipole correction. Its k-mesh is 2×2 shifted for structures and 3×3 shifted for energies, which are extrapolated from a Gaussian smearing of 0.2 eV. Each energy had a search for lower electronic states. rev-vdW-DF2's also tested for a magnet, and the other methods have spin only where it found one. Wavenumbers are with the slab held still, so by the reduced mass the stretch of a bond to one of its atoms is too low, by up to about half where that atom is much the lighter. Reactants and products are each at their lowest found, and apart, from runs that aren't among those timed here. Atoms count as bonded within 1.22 times the sum of their covalent radii plus 0.1 Å, and hollows of different stacking aren't told apart.", "search": "The learned potential PET-MAD began 18 scans and 40 guesses with the bonds half made, and refined the lowest, which it also tried at 24 other places. Another learned potential climbed from 32 copies of the lowest tops. DFT tried 3 of the lowest paths, and a lower one may exist. Moves between sites and conformers are taken to be faster than the step. One calculator jumped between all these structures, which is the likely cause of any warning on its trajectory's energy.", "known_errors": ["Against 15 barriers of small molecules on Ru, Rh, Ir and NiAl, derived from measurements (three are those of functionals that match molecular beams, one of them RPBE), the mean absolute error was 0.41 eV (46% of the mean size) in rev-vdW-DF2, 0.50 (55%) in r²SCAN+rVV10, 0.35 (39%) in optB88-vdW and 0.16 (18%) in RPBE. On average rev-vdW-DF2 put the 7 from the gas 0.56 eV (77%) too low, the 5 splittings on the surface 0.29 eV (31%) too low and the 3 recombinations 0.28 eV (22%) too high. In rev-vdW-DF2, 29 differences between them of over 0.2 eV (0.87 on average) were 58% off, and 86% had the right sign. So rev-vdW-DF2 missed our pass mark (0.2 eV and 25%, with differences under 50% off and 85% right in sign). RPBE met it. Trends between faces are barely tested. No measured case had a halogen, a precursor or a large ligand, or was on Mo or a silicide.", "A random 162 steps were searched again on PET-MAD alone, about three times as hard and from another seed. In rev-vdW-DF2 its top was over 0.1 eV lower (about 14% of a typical barrier) in 24, and that much higher in 11. Only 10 of the lower ones were converged saddles that lead to the products, and those were at most 0.5 eV lower.", "As a test of the program alone, VASP made r²SCAN+rVV10 single points on the same structures for 1099 steps of smaller fragments without spin. Its barriers differed from our DFT code's by a mean 0.004 eV (0.6% of their mean size), and by at most 0.03."], "outcome": "The top is a saddle that was converged on DFT's forces, with a negative curvature along its mode. DFT relaxations from its two sides gave the structures before and after it. Those could stop at 0.05 eV/Å, so either may be a shelf and no true minimum.", "top_above_the_reactants_eV": {"rev-vdW-DF2": 1.2, "r²SCAN+rVV10": 1.32, "optB88-vdW": 1.17, "RPBE": 1.27, "range": "0.15 eV, 12% of their mean size (0.15 eV without RPBE)"}, "reaction_energy_eV": {"rev-vdW-DF2": 0.28, "r²SCAN+rVV10": 0.36, "optB88-vdW": 0.17, "RPBE": 0.34, "range": "0.19 eV, 66% of their mean size (0.19 eV without RPBE)", "signs": "agree"}, "rates": {"about": "By transition-state theory, at kT/h over the highest in free energy of the top and the two sides, with no tunnelling, diffusion or count of equivalent paths. Where two fragments meet, a constant is per site, and is to be multiplied by both coverages. The adsorbate's atoms vibrate harmonically on a rigid slab, with imaginary modes and those under 50 cm⁻¹ raised to that, which understates the entropy of what is loosely bound.", "°C": [200, 300, 400], "forward": {"rev-vdW-DF2_zero_point_change_to_the_top_eV": -0.23, "rev-vdW-DF2_prefactor_over_the_top_at_300_°C_per_s": "1.0e+13", "log10_rate_constant_per_s": {"rev-vdW-DF2": [2.6, 4.5, 5.9], "r²SCAN+rVV10": [1.3, 3.4, 4.9], "optB88-vdW": [2.9, 4.8, 6.1], "RPBE": [1.8, 3.9, 5.3], "range": [1.6, 1.4, 1.2], "range_without_RPBE": [1.6, 1.4, 1.2]}}, "backward": {"rev-vdW-DF2_zero_point_change_to_the_top_eV": -0.05, "rev-vdW-DF2_prefactor_over_the_top_at_300_°C_per_s": "5.4e+12", "log10_rate_constant_per_s": {"rev-vdW-DF2": [3.5, 5.1, 6.3], "r²SCAN+rVV10": [3.0, 4.7, 5.9], "optB88-vdW": [2.6, 4.4, 5.7], "RPBE": [3.3, 5.0, 6.2], "range": [0.9, 0.7, 0.6], "range_without_RPBE": [0.9, 0.7, 0.6]}}}, "in_rev-vdW-DF2": {"apart": {"CH3CH(CH3)NH*": "N to 2 Al", "CH3CH(CH3)N*": "N to 2 Al", "H*": "H to 1 Al"}, "along_the_path": {"before": {"eV_against_the_top_on_the_structures_mesh": -1.18, "parting_N11–H12_Å": 1.03, "bonded": "N to 2 Al"}, "top": {"eV_against_the_top_on_the_structures_mesh": 0.0, "parting_N11–H12_Å": 1.62, "bonded": "N to 2 Al"}, "after": {"eV_against_the_top_on_the_structures_mesh": -0.74, "parting_N11–H12_Å": 2.88, "bonded": "N to 2 Al; H to 2 Al"}}, "at_the_top": {"bonds_to_the_slab_Å": {"N11–Al(s)": [1.91, 1.91]}, "own_bonds_Å": {"C1–C5": 1.53, "C5–C7": 1.53, "C5–N11": 1.47}, "bader_charge_e": -1.84, "bader_charges_e": {"C1": 0.02, "C5": 0.36, "C7": 0.02, "N11": -1.66}, "work_function_eV": {"clean": 4.22, "with_it": 3.94}, "largest_move_of_a_slab_atom_Å": 0.23, "wavenumbers_cm-1": "1293i 46 56 80 215 240 243 255 297 403 540 555 622 826 895 924 946 991 1093 1115 1144 1279 1298 1343 1362 1423 1431 1442 1444 2808 2920 2923 2982 2984 3000 3006", "structure_Å": "C1 0.00 0.00 3.50; H2 -0.91 0.62 3.50; H3 0.80 0.57 3.00; H4 0.31 -0.17 4.54; C5 -0.27 -1.32 2.78; H6 0.67 -1.92 2.81; C7 -1.35 -2.14 3.49; H8 -2.31 -1.59 3.47; H9 -1.08 -2.34 4.54; H10 -1.51 -3.10 2.98; N11 -0.63 -1.09 1.38; H12 -1.97 -0.19 1.23; Al(s) 0.38 -0.15 0.06; Al(s) -1.10 -2.38 0.06"}}, "run_times": ["a search for a fragment's poses with the learned potential PET-MAD (96 atoms): 555 s on 16 vCPUs (AMD EPYC).", "a search for a step's saddles with the learned potential PET-MAD (96 atoms): 793 s on 16 vCPUs (AMD EPYC).", "rev-vdW-DF2 search for a saddle and its ends in our DFT code, with the learned potential PET-MAD choosing the steps, 2 runs (96 atoms): 414 to 695 s each on 16 vCPUs (Intel Xeon).", "rev-vdW-DF2 relaxation of a slab in our DFT code (84 atoms): 53 s on 16 vCPUs (Intel Xeon).", "rev-vdW-DF2 single point on a slab in our DFT code, with a search for lower electronic states, 3 runs (84 to 96 atoms): 37 to 301 s each on 16 vCPUs (AMD EPYC, Intel Xeon).", "r²SCAN+rVV10 single point on a slab in our DFT code, with a search for lower electronic states, 2 runs (84 to 96 atoms): 130 to 629 s each on 16 vCPUs (AMD EPYC, Intel Xeon).", "optB88-vdW single point on a slab in our DFT code, with a search for lower electronic states, 2 runs (84 to 96 atoms): 73 to 132 s each on 16 vCPUs (Intel Xeon).", "RPBE single point on a slab in our DFT code, with a search for lower electronic states, 2 runs (84 to 96 atoms): 43 to 44 s each on 16 vCPUs (AMD EPYC, Intel Xeon).", "searches for saddles and their ends with a learned potential, and not DFT (96 atoms): 26 s on one shared H100.", "rev-vdW-DF2 force constants of an adsorbate by finite differences in our DFT code, 2 runs (96 atoms): 610 to 611 s each on 16 vCPUs (AMD EPYC, Intel Xeon)."]}